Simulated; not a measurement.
{"formula": "Ac6PuO12", "space_group": "R-3", "property": "relaxed structure and formation energy", "method": {"name": "r²SCAN+U (U = 1 eV on Pu)", "program": "dft", "known_error": "On 18 oxides and halides of Np and Pu in our tests, each left out of the fit of its elements' energies, it missed measured formation enthalpies by 0.04 eV per atom on average, but, partly against estimated enthalpies, it put some halides 0.05 to 0.27 too low."}, "notes": ["A learned potential took the relaxation's first steps, and DFT finished it. No distortion of lower symmetry was looked for, except any that an order of spins or orbitals brings, so the crystal may be unstable against one.", "The values with spin–orbit coupling rest on a further run, with no atom moved and the spins started along c. All the others leave it out.", "The hull is built from a list of measured and predicted phases of these elements, in the same method. Most of those were relaxed by a learned potential and then loosely by DFT, which in a few left the potential's cell as it was.", "The energies of the metals with a U, and of O₂, F₂ and Cl₂, each have a shift that is fitted to measured formation enthalpies.", "The density takes Pu's mass number as 244.", "A label such as O1 counts that element's sites, in the structure's order.", "The formation energy is relative to fcc Ac, Pu's fitted energy and O₂'s fitted energy.", "Our list of phases has no other structure of this formula, so none was compared.", "The moments on plutonium are the spins alone, without the orbital moment, which opposes the spin and is usually as large or larger. The real moments on plutonium, and their order, may be quite different, or they may vanish.", "Actinium and plutonium have no stable isotopes, so this crystal is radioactive.", "The formation energy isn't corrected for spin–orbit coupling.", "In our tests on NpO₂ and PuO₂, the gap in r²SCAN+U was 0.9 to 1.4 eV too narrow (against the measured gaps in McCleskey et al., J. Appl. Phys. 113, 013515, 2013).", "r²SCAN+U can choose the wrong magnetic order, or give one to a crystal that really has none."], "caution": "Some of these results are doubtful; see the notes after them.", "structure": {"cell": {"a": 10.787, "c": 10.315}, "sites": [["Ac", "18f", 0.0462, 0.2537, 0.6488], ["Pu", "3a", 0, 0, 0], ["O", "18f", 0.038, 0.2275, 0.4048], ["O", "18f", 0.0412, 0.1836, 0.8955]], "relaxed_in": "r²SCAN+U (U = 1 eV on Pu)", "before_relaxation": {"source": "a calculated one from the Alexandria database", "space_group": "R-3", "cell": {"a": 10.821, "c": 10.346}, "sites": [["Ac", "18f", 0.0458, 0.2534, 0.6487], ["Pu", "3a", 0, 0, 0], ["O", "18f", 0.0376, 0.2272, 0.4045], ["O", "18f", 0.0399, 0.1834, 0.8951]]}}, "values": {"formation_energy_eV_per_atom": -3.572, "energy_above_hull_meV_per_atom": 0, "band_gap_eV": 1.42, "gap_is_direct": false, "least_direct_gap_eV": 1.44, "density_g_per_cm3": 8.62, "volume_Å3_per_atom": 18.24, "magnetic_order": "ferromagnetic", "kind_of_order_is_decided_in_this_method": false, "net_moment_μB_per_formula_unit": 2.0, "band_gap_with_spin_orbit_eV": 1.35, "dimensions_of_bonding": 3, "is_polar": false, "nearest_neighbours_Å": {"Pu–O": 2.1, "Ac–O": 2.44}, "neighbours": {"Ac": "7 O at 2.44 to 2.86 Å", "Pu": "6 O at 2.10 Å [PuO₆ octahedron, angles 84 to 96°]", "O1": "4 Ac at 2.44 to 2.53 Å", "O2": "1 Pu at 2.10 Å and 3 Ac (1 at 2.65, 1 at 2.70 and 1 at 2.86 Å)"}, "shortest_distances_of_other_pairs_Å": {"Ac–Pu": 3.96, "Ac–Ac": 3.97}, "lowest_mixture_of_other_formulas": [{"formula": "Ac3PuO7", "space_group": "Cmcm", "share_of_atoms": 0.579, "formation_energy_eV_per_atom": -3.612, "structure_is_from": "Alexandria"}, {"formula": "Ac2O3", "space_group": "P-3m1", "share_of_atoms": 0.263, "formation_energy_eV_per_atom": -3.688, "structure_is_from": "the Materials Project"}, {"formula": "Ac2O2(O2)", "space_group": "C2/m", "share_of_atoms": 0.158, "formation_energy_eV_per_atom": -3.186, "structure_is_by_analogy": true}], "energy_above_that_mixture_meV_per_atom": -7}, "notes_on_the_results": {"notes": ["Another state ties with parallel spins, which are shown by convention.", "Through its 7 O, Ac shares edges with 8 Ac and 1 Pu, and corners with 2 Ac and 1 Pu. Through its 6 O, Pu shares edges with 6 Ac, and corners with 6 Ac.", "The relaxed crystal is itself among the listed phases, one from Alexandria.", "The magnetic order is undecided, since the lowest states are too close to rank with confidence. The spins lie 7.1 Å or more apart and hardly couple, so they would be paramagnetic at all but the lowest temperatures.", "The gap depends on the order: in r²SCAN+U and on the same k-points, another state, with opposed spins and no net moment, has a gap that is 0.09 eV wider.", "An order of the f orbitals shifts atoms by up to 0.02 Å, which is averaged out in the structure that is given.", "Occupations of the f shells' natural orbitals, out of 1 for each spin, with U = 1 eV on Pu: Pu, majority 0.99 × 2, 0.50, 0.49, 0.34, 0.21, 0.17 and minority 0.27, 0.25, 0.24, 0.14, 0.12, 0.08, 0.00. These 5f orbitals are found without spin–orbit coupling, which would mix them, so the real states are combinations of them.", "The electrons with a U may settle in several states, and this is the lowest that a search found in this cell. The orbitals with a U have less symmetry than the starting structure, and the atoms were free to follow.", "The band gap is indirect, from the zone-boundary point k = (0.5, 0, 0.5) to the zone-boundary point k = (0.5, 0.5, 0). Both edges of the gap belong to the majority spin. The least direct gap within one spin lies at the zone-boundary point k = (0.5, 0, 0.5). Here k is in the reciprocal axes of the conventional cell."]}, "run_times": {"relaxation_and_ground_state": ["The learned potential PET-OMat, first guess at the structure, which DFT may not use (19 atoms): 8 s on 4 vCPUs (Intel Xeon).", "r²SCAN+U single point, 7 runs (19 atoms): from 55 s (18 k-points, spin-polarised, light settings) to 5.9 min (54 k-points, spin-polarised) on 4 vCPUs (Intel Xeon), summing to 18 min.", "r²SCAN+U single point, 9 runs (spin-polarised): from 24 s (19 atoms, 36 k-points, light settings) to 2.5 min (19 atoms, 54 k-points) on 16 vCPUs (Intel Xeon), summing to 10 min.", "r²SCAN+U search for the lowest filling of the orbitals, 3 runs (19 atoms, spin-polarised, light settings): from 36 s (8 k-points) to 7.8 min (2×2×2 k-mesh) on 4 vCPUs (Intel Xeon), summing to 9.1 min.", "r²SCAN+U relaxation, 5 runs (spin-polarised): from 6.3 min (19 atoms, 128 k-points, 2 steps) to 21 min (38 atoms, 4×4×4 k-mesh, 2 steps) on 16 vCPUs (Intel Xeon), summing to 56 min.", "r²SCAN+U single point with band energies, 3 runs (19 atoms, spin-polarised): from 77 s (3×3×3 k-mesh, bands at 17 k-points) to 4.0 min (128 k-points, bands at 117 k-points) on 16 vCPUs (Intel Xeon), summing to 8.3 min.", "r²SCAN+U+SOC single point with band energies (19 atoms, 3×3×3 k-mesh, bands at 17 k-points): 6.1 min on 16 vCPUs (Intel Xeon).", "Together these used 23 vCPU-hours."]}}